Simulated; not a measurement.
{"series": "the step H in the N vacancy → the vacancy + H on a nearby anion, in a cell of charge +2, at the N vacancy of GaN in a stack of HfO₂ on GaN(0001), by its depth at interface 2, the N face, (000-1), of GaN under HfO₂", "what_changes": "its depth, and with it the local bonds and strain, which differ from site to site", "about": "These values are gathered from the members' own records, and the series may have further members that aren't given here. A pair of members is compared in the methods that have both. The methods disagree on it if two put it in opposite orders, each by more than any stated margin, and it's otherwise too close to tell if one is within that margin. Signs are counted likewise. A percentage is null where the mean size is within the margin. Agreement between methods doesn't show that they're right.", "quantities": [{"quantity": "the barrier from the start, in eV", "methods_and_checks": ["Plane-wave PAW DFT, with waves that fade out about a cutoff of 510 eV and end at 561, the one k-point (¼, ¼, ¼) and 0.01 eV of Gaussian smearing. A learned potential proposed each route, and r²SCAN and HSE06 each relaxed its ends and its elastic band, unless a member's note says otherwise. The other hybrids are single points on HSE06's path, and the other functionals on r²SCAN's. Each member has its own lowest route, so the partner atoms can differ, as well as what the series changes. A route has a start and an end. Each is this route's own local minimum, with the reactants or the products side by side, and their lowest form can lie well under it. Against 10 measured activation energies of H₂'s reaction with dangling bonds and of the H's loss, with zero-point terms, HSE06 was 0.35 eV off on average (16% of their size). That missed our marks, but beat predicting no change between like cases. The others' mean misses were: HISS 0.36 eV (17%), r²SCAN 0.39 eV (18%). At the Si and Ge of a channel, its barriers counted from H₂ in the gas were on average 0.33 eV too low (21%), and its energies to free an H atom 0.48 eV too high (18%). Some of the measured barriers count from H₂ dissolved in the oxide, which could move that first error by 0.1 eV (6%) either way. Those are all in Si, SiGe, SiC or SiO₂, and no other material's, passivant's or step's energy was checked."], "members": [{"member": "at a depth of 0.9 Å (N4, which was bonded to three Ga and one Hf)", "note": "In r²SCAN another route's end, with the products placed otherwise, lies 0.11 eV under this one's, so the barrier from there is that much higher.", "HSE06": 2.05, "HISS": 2.39, "r²SCAN": 1.98}, {"member": "at a depth of 6.1 Å (N64, which was bonded to four Ga)", "note": "In HSE06 and r²SCAN the program warned that an end may lie above its minimum, which would make the barrier from it too low. In HSE06 and r²SCAN the top still has the start's bonds unstretched. They change between other images, where a top of their own wasn't climbed, and could be higher. In HSE06 the path dips at least 0.12 eV under its end on that side of the top, so the barrier from that dip is higher. In r²SCAN another route's end, with the products placed otherwise, lies 0.49 eV under this one's, so the barrier from there is that much higher.", "HSE06": 2.26, "HISS": 2.5, "r²SCAN": 2.2}], "agreement": {"margin": 0.05, "all methods": {"on_each_member's_sign": {"agree": 2, "disagree": 0}, "on_each_pair's_order": {"agree": 1, "disagree": 0}}, "HISS against HSE06": {"on_each_member's_sign": {"agree": 2, "disagree": 0}, "on_each_pair's_order": {"agree": 1, "disagree": 0}, "mean_difference": 0.29, "mean_absolute_difference_as_percent_of_the_mean_size": 13.5, "mean_absolute_difference_in_changes_between_members_as_percent_of_their_mean_size": 47.6}, "r²SCAN against HSE06": {"on_each_member's_sign": {"agree": 2, "disagree": 0}, "on_each_pair's_order": {"agree": 1, "disagree": 0}, "mean_difference": -0.065, "mean_absolute_difference_as_percent_of_the_mean_size": 3.0, "mean_absolute_difference_in_changes_between_members_as_percent_of_their_mean_size": 4.8}}}, {"quantity": "the reverse barrier, in eV", "methods_and_checks": ["Plane-wave PAW DFT, with waves that fade out about a cutoff of 510 eV and end at 561, the one k-point (¼, ¼, ¼) and 0.01 eV of Gaussian smearing. A learned potential proposed each route, and r²SCAN and HSE06 each relaxed its ends and its elastic band, unless a member's note says otherwise. The other hybrids are single points on HSE06's path, and the other functionals on r²SCAN's. Each member has its own lowest route, so the partner atoms can differ, as well as what the series changes. A route has a start and an end. Each is this route's own local minimum, with the reactants or the products side by side, and their lowest form can lie well under it. Against 10 measured activation energies of H₂'s reaction with dangling bonds and of the H's loss, with zero-point terms, HSE06 was 0.35 eV off on average (16% of their size). That missed our marks, but beat predicting no change between like cases. The others' mean misses were: HISS 0.36 eV (17%), r²SCAN 0.39 eV (18%). At the Si and Ge of a channel, its barriers counted from H₂ in the gas were on average 0.33 eV too low (21%), and its energies to free an H atom 0.48 eV too high (18%). Some of the measured barriers count from H₂ dissolved in the oxide, which could move that first error by 0.1 eV (6%) either way. Those are all in Si, SiGe, SiC or SiO₂, and no other material's, passivant's or step's energy was checked."], "members": [{"member": "at a depth of 0.9 Å (N4, which was bonded to three Ga and one Hf)", "note": "In r²SCAN another route's end, with the products placed otherwise, lies 0.11 eV under this one's, so the barrier from there is that much higher.", "HSE06": 1.17, "HISS": 1.25, "r²SCAN": 1.07}, {"member": "at a depth of 6.1 Å (N64, which was bonded to four Ga)", "note": "In HSE06 and r²SCAN the program warned that an end may lie above its minimum, which would make the barrier from it too low. In HSE06 and r²SCAN the top still has the start's bonds unstretched. They change between other images, where a top of their own wasn't climbed, and could be higher. In HSE06 the path dips at least 0.12 eV under its end on that side of the top, so the barrier from that dip is higher. In r²SCAN another route's end, with the products placed otherwise, lies 0.49 eV under this one's, so the barrier from there is that much higher.", "HSE06": 0.86, "HISS": 0.93, "r²SCAN": 0.8}], "agreement": {"margin": 0.05, "all methods": {"on_each_member's_sign": {"agree": 2, "disagree": 0}, "on_each_pair's_order": {"agree": 1, "disagree": 0}}, "HISS against HSE06": {"on_each_member's_sign": {"agree": 2, "disagree": 0}, "on_each_pair's_order": {"agree": 1, "disagree": 0}, "mean_difference": 0.075, "mean_absolute_difference_as_percent_of_the_mean_size": 7.4, "mean_absolute_difference_in_changes_between_members_as_percent_of_their_mean_size": 3.2}, "r²SCAN against HSE06": {"on_each_member's_sign": {"agree": 2, "disagree": 0}, "on_each_pair's_order": {"agree": 1, "disagree": 0}, "mean_difference": -0.08, "mean_absolute_difference_as_percent_of_the_mean_size": 7.9, "mean_absolute_difference_in_changes_between_members_as_percent_of_their_mean_size": 12.9}}}, {"quantity": "the reaction energy, in eV", "methods_and_checks": ["Plane-wave PAW DFT, with waves that fade out about a cutoff of 510 eV and end at 561, the one k-point (¼, ¼, ¼) and 0.01 eV of Gaussian smearing. A learned potential proposed each route, and r²SCAN and HSE06 each relaxed its ends and its elastic band, unless a member's note says otherwise. The other hybrids are single points on HSE06's path, and the other functionals on r²SCAN's. Each member has its own lowest route, so the partner atoms can differ, as well as what the series changes. A route has a start and an end. Each is this route's own local minimum, with the reactants or the products side by side, and their lowest form can lie well under it. Against 10 measured activation energies of H₂'s reaction with dangling bonds and of the H's loss, with zero-point terms, HSE06 was 0.35 eV off on average (16% of their size). That missed our marks, but beat predicting no change between like cases. The others' mean misses were: HISS 0.36 eV (17%), r²SCAN 0.39 eV (18%). At the Si and Ge of a channel, its barriers counted from H₂ in the gas were on average 0.33 eV too low (21%), and its energies to free an H atom 0.48 eV too high (18%). Some of the measured barriers count from H₂ dissolved in the oxide, which could move that first error by 0.1 eV (6%) either way. Those are all in Si, SiGe, SiC or SiO₂, and no other material's, passivant's or step's energy was checked."], "members": [{"member": "at a depth of 0.9 Å (N4, which was bonded to three Ga and one Hf)", "note": "In r²SCAN another route's end, with the products placed otherwise, lies 0.11 eV under this one's, so the barrier from there is that much higher.", "HSE06": 0.88, "HISS": 1.14, "r²SCAN": 0.92}, {"member": "at a depth of 6.1 Å (N64, which was bonded to four Ga)", "note": "In HSE06 and r²SCAN the program warned that an end may lie above its minimum, which would make the barrier from it too low. In HSE06 and r²SCAN the top still has the start's bonds unstretched. They change between other images, where a top of their own wasn't climbed, and could be higher. In HSE06 the path dips at least 0.12 eV under its end on that side of the top, so the barrier from that dip is higher. In r²SCAN another route's end, with the products placed otherwise, lies 0.49 eV under this one's, so the barrier from there is that much higher.", "HSE06": 1.41, "HISS": 1.57, "r²SCAN": 1.4}], "agreement": {"margin": 0.05, "all methods": {"on_each_member's_sign": {"agree": 2, "disagree": 0}, "on_each_pair's_order": {"agree": 1, "disagree": 0}}, "HISS against HSE06": {"on_each_member's_sign": {"agree": 2, "disagree": 0}, "on_each_pair's_order": {"agree": 1, "disagree": 0}, "mean_difference": 0.21, "mean_absolute_difference_as_percent_of_the_mean_size": 18.3, "mean_absolute_difference_in_changes_between_members_as_percent_of_their_mean_size": 18.9}, "r²SCAN against HSE06": {"on_each_member's_sign": {"agree": 2, "disagree": 0}, "on_each_pair's_order": {"agree": 1, "disagree": 0}, "mean_difference": 0.015, "mean_absolute_difference_as_percent_of_the_mean_size": 2.2, "mean_absolute_difference_in_changes_between_members_as_percent_of_their_mean_size": 9.4}}}]}